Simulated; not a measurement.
{"formula": "Na2MgMn2O6", "space_group": "R-3", "property": "magnetic ground state among collinear orders", "method": {"name": "r²SCAN+U (U = 1.7 eV on Mn)", "program": "dft", "known_error": "On oxides and halides with a U in our tests, it told rightly whether a magnet has a net moment or is an antiferromagnet in 158 of 184, missed measured ordered moments by 0.3 μB on average, and gave an order to 10 of 11 that really have none. Its competing phases and elements may have used any of our builds. Put on one zero, their energies agreed within 0.13 meV per atom in nine of ten, but about one magnetic run in fifty ended in another state."}, "notes": ["The moments are spins alone, and a site's is that within a sphere whose radius is about 0.4 of its atom's shortest bond.", "In our tests on oxides, the gap in r²SCAN with a U missed measured ones by 0.5 eV on average, and was about as often too wide as too narrow."], "caution": "Some of these results are doubtful; see the notes after them.", "values": {"magnetic_order": "ferromagnetic", "kind_of_order_is_decided_in_this_method": false, "net_moment_μB_per_formula_unit": 6.0, "magnetisation_T": 0.58, "site_moments_μB": {"Mn": 2.67}, "list_of_orders": [{"order": "spins opposed in none of the Mn–Mn pairs at 2.89 Å and all at 5.40 Å", "energy_meV_per_magnetic_atom": 0.0}, {"order": "parallel spins", "energy_meV_per_magnetic_atom": 0}, {"order": "spins opposed in 1/3 of the Mn–Mn pairs at 2.89 Å and all at 5.40 Å", "energy_meV_per_magnetic_atom": 6.1}, {"order": "spins opposed in 1/3 of the Mn–Mn pairs at 2.89 Å and none at 5.40 Å", "energy_meV_per_magnetic_atom": 6.2}, {"order": "spins opposed in all of the Mn–Mn pairs at 2.89 Å and all at 5.40 Å", "energy_meV_per_magnetic_atom": 14.2}]}, "structure": {"cell": {"a": 5, "c": 16.612}, "sites": [["Na", "6c", 0, 0, 0.1657], ["Mg", "3a", 0, 0, 0], ["Mn", "6c", 0, 0, 0.3374], ["O", "18f", 0.0076, 0.3563, 0.9382]], "relaxed_in": "r²SCAN+U (U = 1.7 eV on Mn)", "starting_structure": "a calculated one, made by putting other elements into a structure from the Materials Project or the Crystallography Open Database and relaxing it with the learned potential PET-OMat"}, "ground_state": {"method": "r²SCAN+U", "program": "dft", "energy_above_hull_meV_per_atom": 35}, "notes_on_the_results": {"notes": ["By their coarse meshes of k-points, the list's energies can be several meV off.", "The crystal lies 35 meV per atom above another structure of this formula, one built by analogy with a form of Na₂MgPt₂O₆, in space group C2/m.", "The magnetic order is undecided, since the lowest states are too close to rank with confidence. One of them has opposed spins and no net moment, and the values are for another.", "This is the lowest state found from ten collinear starts. The list's distances and energies, per Mn, are from rougher runs with fewer k-points, on the structure relaxed from parallel spins. With the full k-points, and relaxed only where that promised a gain, the best other state lies within 0.1 meV per Mn of it. The gap depends on the order: in r²SCAN+U and on the same k-points, another state, with opposed spins and no net moment, has a gap that is 0.06 eV wider. The list leaves out further states, from +6.6 up."]}}